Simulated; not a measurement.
{"formula": "Ca2Au4Zn3Ge", "space_group": "P-4m2", "property": "relaxed structure and formation energy", "method": {"name": "r²SCAN", "program": "our DFT code", "known_error": "On alloys and other crystals with few anions or none in our tests, it missed measured formation enthalpies by 0.05 eV per atom and volumes by 1.5% on average. Its competing phases and elements may have used any of our builds. Put on one zero, their energies agreed within 0.13 meV per atom in nine of ten, but about one magnetic run in fifty ended in another state."}, "notes": ["The values with spin–orbit coupling rest on a further run, with no atom moved. All the others leave it out. In our tests on six compounds, our DFT code and VASP differed by 0.01 eV per atom on average in the coupling's effect on the formation energy.", "The hull is built from a list of measured and predicted phases of these elements, in the same method. Most of those were relaxed by a learned potential and then loosely by DFT, which in a few left the potential's cell as it was.", "In our tests the cohesive energies of 22 transition metals missed by 0.4 eV per atom on average, and a compound carries its elements' errors in proportion.", "The states at the Fermi level are averaged over about 0.1 eV.", "A label such as Au1 counts that element's sites, in the structure's order.", "The formation energy is relative to fcc Ca, fcc Au, hcp Zn and diamond Ge.", "Our list of phases has no other structure of this formula, so none was compared."], "values": {"formation_energy_eV_per_atom": -0.505, "energy_above_hull_meV_per_atom": 62, "cohesive_energy_eV_per_atom": 3.12, "band_gap_eV": 0.0, "states_at_fermi_level_per_eV_per_atom": 0.37, "unenhanced_sommerfeld_coefficient_mJ_per_K2_per_mol_of_atoms": 0.88, "density_g_per_cm3": 9.36, "volume_Å3_per_atom": 20.17, "magnetic_order": "none", "formation_energy_with_spin_orbit_eV_per_atom": -0.519, "band_gap_with_spin_orbit_eV": 0.0, "states_at_fermi_level_with_spin_orbit_per_eV_per_atom": 0.36, "dimensions_of_bonding": 3, "is_polar": false, "nearest_neighbours_Å": {"Au–Zn": 2.49, "Au–Ge": 2.6, "Ca–Au": 3.33}, "neighbours": {"Ca": "8 Au (4 at 3.33 and 4 at 3.43 Å), 6 Zn (4 at 3.36 and 2 at 3.40 Å) and 2 Ge at 3.40 Å", "Au1 and Au2": "4 Zn at 2.58 Å, 4 Au at 3.11 Å and 4 Ca at 3.43 Å [distorted cuboctahedron]", "Au3": "3 Zn (1 at 2.49 and 2 at 2.60 Å), 2 Ge at 2.60 Å and 4 Ca at 3.33 Å", "Zn1": "4 Au at 2.60 Å, 4 Ge at 3.11 Å and 4 Ca at 3.40 Å [distorted cuboctahedron]", "Zn2": "5 Au (1 at 2.49 and 4 at 2.58 Å) and 4 Ca at 3.36 Å", "Ge": "4 Au at 2.60 Å, 4 Zn at 3.11 Å and 4 Ca at 3.40 Å [distorted cuboctahedron]"}, "lowest_mixture_of_other_formulas": [{"formula": "Ca2Au6Zn3", "space_group": "R-3c", "share_of_atoms": 0.385, "formation_energy_eV_per_atom": -0.567, "structure_is_by_analogy": true}, {"formula": "CaAuGe", "space_group": "Pnma", "share_of_atoms": 0.3, "formation_energy_eV_per_atom": -0.788, "structure_is_from": "the Materials Project"}, {"formula": "CaAu4Zn9", "space_group": "I4/mcm", "share_of_atoms": 0.21, "formation_energy_eV_per_atom": -0.314, "structure_is_by_analogy": true}, {"formula": "CaAu2Zn4", "space_group": "P4_2/mnm", "share_of_atoms": 0.105, "formation_energy_eV_per_atom": -0.439, "structure_is_from": "Alexandria"}], "energy_above_that_mixture_meV_per_atom": 62}, "structure": {"cell": {"a": 4.394, "c": 10.45}, "sites": [["Ca", "2g", 0, 0.5, 0.2517], ["Au", "1a", 0, 0, 0], ["Au", "1b", 0.5, 0.5, 0], ["Au", "2g", 0, 0.5, 0.6328], ["Zn", "1c", 0.5, 0.5, 0.5], ["Zn", "2g", 0, 0.5, 0.8711], ["Ge", "1d", 0, 0, 0.5]], "relaxed_in": "r²SCAN", "before_relaxation": {"source": "a calculated one from the Alexandria database", "space_group": "P-4m2", "cell": {"a": 4.32, "c": 11.15}, "sites": [["Ca", "2g", 0, 0.5, 0.2545], ["Au", "1a", 0, 0, 0], ["Au", "1b", 0.5, 0.5, 0], ["Au", "2g", 0, 0.5, 0.6393], ["Zn", "1c", 0.5, 0.5, 0.5], ["Zn", "2g", 0, 0.5, 0.8656], ["Ge", "1d", 0, 0, 0.5]]}}, "notes_on_the_results": {"notes": ["DFT reaches this structure both by itself and after a learned potential has taken the relaxation's first steps. No distortion of lower symmetry was looked for, except any that an order of spins or orbitals brings, so the crystal may be unstable against one.", "No lower state came from starting with parallel spins."]}, "run_times": {"relaxation_and_ground_state": ["The learned potential PET-MAD, first guess at the structure, which DFT may not use (10 atoms): 11 s on 4 vCPUs (AMD EPYC).", "Our DFT code, r²SCAN single point, 6 runs (10 atoms): from 25 s (50 k-points, spin-polarised) to 57 s (432 k-points) on 4 vCPUs (Intel Xeon), summing to 3.8 min.", "Our DFT code, r²SCAN relaxation, 2 runs (10 atoms, 196 k-points, 6 steps): 14 to 19 s each on 16 vCPUs.", "Our DFT code, r²SCAN relaxation (10 atoms, 100 k-points, 5 steps): 32 s on 4 vCPUs (Intel Xeon).", "Our DFT code, r²SCAN single point with band energies (10 atoms, 256 k-points, bands at 115 k-points): 13 s on 16 vCPUs (AMD EPYC).", "Our DFT code, r²SCAN single point with density of states (10 atoms, 147 k-points, 1,176-point k-mesh for the density of states): 17 s on 16 vCPUs (Intel Xeon).", "Our DFT code, r²SCAN+SOC single point with density of states (10 atoms, 147 k-points, 1,176-point k-mesh for the density of states): 1.7 min on 16 vCPUs (Intel Xeon).", "Together these used 62 vCPU-minutes."]}}